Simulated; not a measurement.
{"formula": "IrPtB", "space_group": "P2_1/m", "property": "Mössbauer parameters", "of": {"nucleus": "193Ir"}, "method": {"name": "r²SCAN", "program": "dft", "known_error": "These runs use's own PAW data, which differ from the ground state's."}, "notes": ["Spin–orbit coupling is left out, which can move the gradients at and beside Ir and Pt. In our tests it moved some heavy elements' by next to nothing, and Bi's in Bi₂Se₃ by over half."], "caution": "The crystal's structure or ground state is in some doubt; see the notes after the results.", "values": {"sites": {"Ir": {"isomer_shift_mm_per_s": -0.23, "quadrupole_splitting_mm_per_s": -1.17, "Vzz_1e21_V_per_m2": -7.52, "asymmetry": 0.22, "Vzz_axis": "at 90° to its shortest bond (to B)"}}}, "structure": {"cell": {"a": 5.465, "b": 2.827, "c": 5.685, "beta": 119.48}, "sites": [["Ir", "2e", 0.25, 0.25, 0.374], ["Pt", "2e", 0.2392, 0.25, 0.8768], ["B", "2e", 0.5927, 0.25, 0.3022]], "relaxed_in": "r²SCAN", "starting_structure": "a calculated one from the Alexandria database"}, "ground_state": {"method": "r²SCAN", "program": "dft", "energy_above_hull_meV_per_atom": 77, "magnetic_order": "none"}, "notes_on_the_results": {"notes": ["The parameters are for atoms at rest. Velocities are for the γ ray of 73 keV. The splitting has the sign of eQVzz, for the ground level's tabulated quadrupole moment Q of +751 mb (Stone, IAEA, INDC(NDS)-0833, 2021).", "At Ir, a coarser mesh of k-points changes the quadrupole splitting by 0.17 mm/s.", "By Löwdin's projections in the DFT code, Ir's d orbitals hold 7.86 electrons, and dxy + dx²−y² − (dxz + dyz)/2 − dz² is −0.07, with z along the axis of Vzz. These counts move charge from anions to cations, so they compare only between sites with like neighbours, and to about 0.03 electron. A positive imbalance makes Vzz more positive, but uneven p orbitals, which aren't counted, often outweigh it.", "The isomer shift is against Ir metal, from the density at the nucleus by a straight line that is fitted to the measured shifts of 7 sites. So few sites make the known error itself unsure, and five of them are complex ions, which we calculated in salts of our own choice.", "The remaining notes are on the crystal's structure and ground state.", "The crystal lies 77 meV per atom above another structure of this formula, one from our own calculations in space group Fddd."]}, "run_times": {"this_property": ["r²SCAN single point with electric field gradients (6 atoms, 5,130 k-points): 63 s on 4 vCPUs (Intel Xeon).", "r²SCAN single point with electric field gradients on a coarser k-mesh as a check (6 atoms, 2,420 k-points): 26 s on 4 vCPUs (Intel Xeon).", "r²SCAN single point (6 atoms, 1,152 k-points): 47 s on 4 vCPUs (Intel Xeon).", "Together these used 9.1 vCPU-minutes."]}}